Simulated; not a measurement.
{"formula": "In4(P2S6)3", "space_group": "P2_1/c", "property": "cell", "units": {"volume": "Å³ per atom", "a": "Å", "b": "Å", "c": "Å", "β": "degrees"}, "notes": ["The measured volume is a single paper's, mostly at room temperature, and other papers' can differ from it by 1 or 2%.", "A calculated cell leaves out zero-point and thermal expansion, unless its method names them.", "The starting structure is a measured one from the Crystallography Open Database, with 56 atoms in the primitive cell.", "A method without structure_from relaxed the crystal itself. Its time sums all of its runs on this crystal, with any search of magnetic orders. A method with structure_from starts from that ground state, whose runs its time leaves out, and so does one with relaxed_again_from, which then relaxes the crystal by its own method. Runs on elements and free atoms, which many crystals share, are mostly left out too. Machines differ, so like runs' times can differ severalfold. K-points are counted before symmetry."], "caution": "Some of these results are doubtful; see the notes after them.", "calculated": {"the local density approximation": [{"method": "LDA", "program": "our DFT code", "values": {"volume": 21.13, "a": 6.661, "b": 10.378, "c": 17.941, "β": 107.47}, "vCPU_hours": 0.58, "longest_run": "Our DFT code, LDA relaxation (56 atoms, 12 k-points, 10 steps): 47 s on 16 vCPUs (Intel Xeon)"}], "GGAs": [{"method": "AM05", "program": "VASP 6.6.1", "caution": "Some of these results are doubtful; see the notes after them.", "values": {"volume": 37.72, "a": 11.128, "b": 10.558, "c": 18.327, "β": 101.14}}, {"method": "BLYP", "program": "our DFT code", "caution": "Some of these results are doubtful; see the notes after them.", "values": {"volume": 46.22, "a": 12.618, "b": 10.946, "c": 19.09, "β": 100.99}, "vCPU_hours": 1.6, "longest_run": "Our DFT code, BLYP relaxation (56 atoms, 12 k-points, 26 steps): 2.7 min on 16 vCPUs (AMD EPYC)"}, {"method": "PBE", "program": "VASP 6.6.1", "values": {"volume": 26.49, "a": 7.759, "b": 10.692, "c": 18.559, "β": 105.53}}, {"method": "PBE", "program": "our DFT code", "values": {"volume": 26.56, "a": 7.77, "b": 10.695, "c": 18.564, "β": 105.37}, "vCPU_hours": 0.7, "longest_run": "Our DFT code, PBE relaxation (56 atoms, 12 k-points, 14 steps): 46 s on 16 vCPUs (AMD EPYC)"}, {"method": "PBEsol", "program": "our DFT code", "values": {"volume": 22.71, "a": 6.962, "b": 10.498, "c": 18.171, "β": 106.76}, "vCPU_hours": 1.0, "longest_run": "Our DFT code, PBEsol relaxation (56 atoms, 36 k-points, 2 steps): 67 s on 16 vCPUs (Intel Xeon)"}, {"method": "PBEsol", "program": "VASP 6.6.1", "values": {"volume": 22.7, "a": 6.961, "b": 10.5, "c": 18.174, "β": 106.82}}, {"method": "revPBE", "program": "our DFT code", "caution": "Some of these results are doubtful; see the notes after them.", "values": {"volume": 32.92, "a": 9.391, "b": 10.819, "c": 18.828, "β": 105.45}, "vCPU_hours": 1.3, "longest_run": "Our DFT code, revPBE relaxation (56 atoms, 12 k-points, 14 steps): 61 s on 16 vCPUs (AMD EPYC)"}, {"method": "RPBE", "program": "our DFT code", "caution": "Some of these results are doubtful; see the notes after them.", "values": {"volume": 30.42, "a": 8.587, "b": 10.855, "c": 18.907, "β": 104.87}, "vCPU_hours": 0.9, "longest_run": "Our DFT code, RPBE relaxation (56 atoms, 12 k-points, 15 steps): 55 s on 16 vCPUs (AMD EPYC)"}], "GGAs with dispersion forces": [{"method": "BEEF-vdW", "program": "VASP 6.6.1", "values": {"volume": 24.89, "a": 7.278, "b": 10.733, "c": 18.659, "β": 106.99}}, {"method": "optB86b-vdW", "program": "VASP 6.6.1", "values": {"volume": 22.47, "a": 6.828, "b": 10.567, "c": 18.284, "β": 107.44}}, {"method": "optB88-vdW", "program": "VASP 6.6.1", "values": {"volume": 22.91, "a": 6.872, "b": 10.633, "c": 18.411, "β": 107.52}}, {"method": "PBE+D3", "program": "our DFT code", "values": {"volume": 22.08, "a": 6.771, "b": 10.52, "c": 18.195, "β": 107.46}, "vCPU_hours": 0.72, "longest_run": "Our DFT code, PBE+D3 single point with band energies (56 atoms, 12 k-points, bands at 35 k-points): 57 s on 16 vCPUs (Intel Xeon)"}, {"method": "rev-vdW-DF2", "program": "VASP 6.6.1", "values": {"volume": 22.53, "a": 6.831, "b": 10.577, "c": 18.302, "β": 107.45}}, {"method": "revPBE+D3", "program": "our DFT code", "values": {"volume": 21.21, "a": 6.605, "b": 10.459, "c": 18.051, "β": 107.76}, "vCPU_hours": 0.73, "longest_run": "Our DFT code, revPBE+D3 relaxation (56 atoms, 12 k-points, 10 steps): 43 s on 16 vCPUs (Intel Xeon)"}, {"method": "rVV10", "program": "VASP 6.6.1", "values": {"volume": 23.0, "a": 6.852, "b": 10.675, "c": 18.485, "β": 107.73}}, {"method": "vdW-DF-cx", "program": "VASP 6.6.1", "values": {"volume": 22.18, "a": 6.799, "b": 10.519, "c": 18.193, "β": 107.36}}, {"method": "vdW-DF2", "program": "VASP 6.6.1", "values": {"volume": 25.14, "a": 7.121, "b": 10.929, "c": 18.993, "β": 107.73}}, {"method": "vdW-DF3-opt2", "program": "VASP 6.6.1", "values": {"volume": 22.26, "a": 6.788, "b": 10.552, "c": 18.253, "β": 107.52}}], "meta-GGAs": [{"method": "LAK", "program": "VASP 6.6.1", "values": {"volume": 23.74, "a": 7.021, "b": 10.692, "c": 18.567, "β": 107.5}}, {"method": "MS2", "program": "VASP 6.6.1", "values": {"volume": 24.1, "a": 7.235, "b": 10.587, "c": 18.364, "β": 106.35}}, {"method": "revTPSS", "program": "VASP 6.6.1", "caution": "Some of these results are doubtful; see the notes after them.", "values": {"volume": 27.97, "a": 8.34, "b": 10.581, "c": 18.341, "β": 104.59}}, {"method": "r²SCAN", "program": "our DFT code", "values": {"volume": 23.64, "a": 7.095, "b": 10.601, "c": 18.382, "β": 106.76}, "vCPU_hours": 0.88, "longest_run": "Our DFT code, r²SCAN relaxation (56 atoms, 12 k-points, 9 steps): 58 s on 16 vCPUs (AMD EPYC)"}, {"method": "r²SCAN", "program": "VASP 6.6.1", "values": {"volume": 23.79, "a": 7.129, "b": 10.607, "c": 18.394, "β": 106.7}}, {"method": "r²SCAN", "program": "ABINIT 10.8.3", "values": {"volume": 23.67, "a": 7.096, "b": 10.607, "c": 18.397, "β": 106.82}}, {"method": "r²SCAN+D3", "program": "our DFT code", "values": {"volume": 22.4, "a": 6.845, "b": 10.528, "c": 18.235, "β": 107.37}, "vCPU_hours": 0.93, "longest_run": "Our DFT code, r²SCAN+D3 single point with band energies (56 atoms, 12 k-points, bands at 28 k-points): 61 s on 16 vCPUs (Intel Xeon)"}, {"method": "r²SCAN+D4", "program": "our DFT code", "values": {"volume": 22.62, "a": 6.888, "b": 10.544, "c": 18.267, "β": 107.28}, "vCPU_hours": 0.66, "longest_run": "Our DFT code, r²SCAN+D4 relaxation (56 atoms, 12 k-points, 8 steps): 46 s on 16 vCPUs (AMD EPYC)"}, {"method": "r²SCAN+rVV10", "program": "our DFT code", "values": {"volume": 22.46, "a": 6.854, "b": 10.537, "c": 18.248, "β": 107.34}, "vCPU_hours": 0.86, "longest_run": "Our DFT code, r²SCAN+rVV10 relaxation (56 atoms, 36 k-points, 2 steps): 59 s on 16 vCPUs (Intel Xeon)"}, {"method": "SCAN", "program": "VASP 6.6.1", "values": {"volume": 23.24, "a": 7.016, "b": 10.577, "c": 18.334, "β": 106.94}}], "hybrid functionals": [{"method": "B3LYP", "program": "our DFT code", "caution": "Some of these results are doubtful; see the notes after them.", "values": {"volume": 41.62, "a": 11.728, "b": 10.791, "c": 18.806, "β": 101.64}, "vCPU_hours": 11, "longest_run": "Our DFT code, B3LYP relaxation (56 atoms, 6 k-points, 20 steps): 13 min on 32 vCPUs (Intel Xeon)"}, {"method": "HSE06", "program": "our DFT code", "values": {"volume": 25.45, "a": 7.598, "b": 10.601, "c": 18.392, "β": 105.82}, "vCPU_hours": 3.4, "longest_run": "Our DFT code, HSE06 relaxation (56 atoms, 6 k-points, 7 steps): 2.8 min on 32 vCPUs (AMD EPYC)"}, {"method": "HSE06+D3", "program": "our DFT code", "values": {"volume": 21.39, "a": 6.685, "b": 10.429, "c": 18.03, "β": 107.66}, "vCPU_hours": 4.3, "longest_run": "Our DFT code, HSE06+D3 relaxation (56 atoms, 6 k-points, 7 steps): 5.2 min on 32 vCPUs (AMD EPYC)"}, {"method": "HSEsol", "program": "our DFT code", "values": {"volume": 22.82, "a": 7.015, "b": 10.481, "c": 18.146, "β": 106.71}, "vCPU_hours": 16, "longest_run": "Our DFT code, HSEsol relaxation (56 atoms, 6 k-points, 7 steps): 22 min on 32 vCPUs (AMD EPYC)"}, {"method": "PBE0", "program": "our DFT code", "values": {"volume": 25.44, "a": 7.605, "b": 10.593, "c": 18.379, "β": 105.82}, "vCPU_hours": 6.5, "longest_run": "Our DFT code, PBE0 relaxation (56 atoms, 6 k-points, 8 steps): 6.5 min on 32 vCPUs (Intel Xeon)"}, {"method": "r²SCAN0", "program": "our DFT code", "values": {"volume": 23.43, "a": 7.095, "b": 10.553, "c": 18.298, "β": 106.73}, "vCPU_hours": 4.6, "longest_run": "Our DFT code, r²SCAN0 relaxation (56 atoms, 6 k-points, 8 steps): 5.7 min on 32 vCPUs (AMD EPYC)"}, {"method": "r²SCANh", "program": "our DFT code", "values": {"volume": 23.56, "a": 7.095, "b": 10.585, "c": 18.349, "β": 106.76}, "vCPU_hours": 3.2, "longest_run": "Our DFT code, r²SCANh single point with band energies (56 atoms, 4 k-points, bands at 2 k-points): 2.2 min on 32 vCPUs (Intel Xeon)"}]}, "without_a_value": [{"methods": ["r²SCAN-L in VASP"], "why": "Our set-up doesn't run it."}, {"methods": ["OFR2 in VASP"], "why": "Our set-up doesn't run it."}], "notes_on_the_results": {"notes_on_several_methods": [{"methods": ["AM05", "BLYP", "revPBE", "RPBE", "revTPSS", "B3LYP"], "note": "Its relaxation moved far from the starting structure, so its bonding may differ from the real crystal's."}, {"methods": ["AM05", "BLYP", "revPBE", "RPBE", "revTPSS", "B3LYP"], "note": "Its layers, chains or molecules are all but unbound in this functional, so its volume probably depends on where the relaxation stopped."}]}}